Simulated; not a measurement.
{"formula": "Ag2VO2(PO4)", "space_group": "C2/m", "property": "lattice thermal conductivity", "of": {"temperature_K": 300}, "method": {"name": "harmonic phonons by finite displacements in r²SCAN", "program": "Our DFT code for the forces and phonopy 4.13 for the interpolation, with our own scripts for the force constants and sums", "known_error": "In our tests of r²SCAN, 11 of 136 crystals with a measured structure had an imaginary mode, and in 7 crystals whose lowest mode was at 20i to 73i cm⁻¹, VASP's lay within 9 cm⁻¹ of it."}, "notes": ["Wavevectors q are in the reciprocal axes of the conventional cell.", "The remaining notes are on the crystal's structure and ground state.", "r²SCAN puts Cu's and Ag's filled d levels too high, so such a compound's gap is typically 0.8 to 1.5 eV too narrow, and can close."], "caution": "Some of these results are doubtful; see the notes after them.", "values": {"conductivity_W_per_m_K": null}, "structure": {"cell": {"a": 12.331, "b": 6.251, "c": 6.332, "beta": 90.43}, "sites": [["Ag", "8j", 0.1184, 0.2443, 0.1167], ["V", "4i", 0.3838, 0, 0.4111], ["P", "4i", 0.1523, 0, 0.6488], ["O", "4i", 0.0945, 0, 0.8614], ["O", "4i", 0.2769, 0, 0.678], ["O", "4i", 0.2979, 0, 0.2153], ["O", "4i", 0.4934, 0, 0.7062], ["O", "8j", 0.1186, 0.1983, 0.519]], "relaxed_in": "r²SCAN", "starting_structure": "a measured one from the Crystallography Open Database"}, "ground_state": {"method": "r²SCAN", "program": "our DFT code", "energy_above_hull_meV_per_atom": 0, "magnetic_order": "none"}, "notes_on_the_results": {"notes": ["No conductivity was calculated, since the Boltzmann equation needs every phonon to be real.", "There are imaginary modes at 3 of the 7 wavevectors that were calculated. The lowest calculated mode is 10i cm⁻¹ at q = (1/2, 0, 0). It has 93% of its kinetic energy on Ag. Ag moves furthest. So the crystal would probably distort at 0 K, unless zero-point motion prevents it. Heat can make such a structure stable, which harmonic phonons can't show."]}, "run_times": {"this_property": ["Our DFT code, r²SCAN single point, 175 runs: from 15 s (20 atoms, 128 k-points) to 96 s (40 atoms, 64 k-points) on 16 vCPUs, summing to 2.2 h.", "Our DFT code, r²SCAN DFPT permittivity and Born charges with their ground state (20 atoms, 72 k-points, further k-points of its own for the field's response): 20 s on 16 vCPUs (AMD EPYC).", "phonopy, phonon spectrum and thermal properties from given force constants (20 atoms): 9 s on 4 vCPUs (AMD EPYC).", "phonopy, phonon density of states from given force constants (20 atoms): 4 s on 4 vCPUs (AMD EPYC).", "Together these used 35 vCPU-hours."]}}